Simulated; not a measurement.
{"formula": "RbSnICl2", "space_group": "P2_1/m", "property": "refractive index and optical absorption", "method": {"name": "r²SCAN+rVV10 by independent particles, moved to HSE06's gap, without excitons, local fields, phonons or spin–orbit coupling", "program": "dft", "known_error": "In our tests on 54 crystals with direct gaps over 1.2 eV, it missed the refractive index measured below the gap by 3% on average, while Abbe numbers were about a quarter too high, and absorption near the edge was often only half the measured."}, "notes": ["If p, d or f levels of I form a band edge, spin–orbit coupling mixes them, which can brighten a weak or forbidden transition, though not one that parity forbids, and can shrink the spread between polarisations.", "The onsets share the error of HSE06's gap. In our tests on 31 oxides and halides of Zn, Cd, Ga, In, Ge, Sn or Sb, HSE06's gap was nearly always narrower than the measured one, by 0.55 eV on average.", "If this is a halide perovskite, its gap with the coupling is far too narrow: in our tests by 0.5 eV with germanium, and in static cubic cells by 1.1 to 2.1 with tin and 1.5 with lead.", "Coordinates of k are in the reciprocal axes of the conventional cell.", "The remaining notes are on the crystal's structure and ground state.", "The gap of a halide in r²SCAN+rVV10 is typically 25 to 35% too narrow, by our tests.", "With spin–orbit coupling a gap in r²SCAN+rVV10 is usually too narrow, so it needn't be nearer the real one than the gap without."], "caution": "Some of these results are doubtful; see the notes after them.", "values": {"refractive_index_at_long_wavelengths": 2.11, "electronic_permittivity": 4.46, "refractive_index_at_589_nm": 2.34, "refractive_index_at_589_nm_by_polarisation": {"perpendicular to the ab plane": 1.92, "along b": 2.01, "along a": 2.94}, "birefringence_at_long_wavelengths": 0.607, "birefringence_at_589_nm": 1.018, "abbe_number": null, "onset_of_direct_absorption_at_1_per_μm_eV": 2.88, "onset_above_band_gap_eV": 0.16, "onset_of_direct_absorption_at_10_per_μm_eV": 2.95, "direct_absorption_at_589_nm_per_μm": 0, "efficiency_of_an_ideal_solar_cell_0.5_μm_thick_by_direct_absorption_percent": 6.4}, "structure": {"cell": {"a": 6.266, "b": 7.057, "c": 8.088, "beta": 103.19}, "sites": [["Rb", "2e", 0.1852, 0.25, 0.3248], ["Sn", "2e", 0.3659, 0.25, 0.8881], ["I", "2e", 0.8394, 0.25, 0.8692], ["Cl", "4f", 0.2963, -0.007, 0.6717]], "relaxed_in": "r²SCAN+rVV10", "starting_structure": "a calculated one, made by putting other elements into a structure from the Materials Project or the Crystallography Open Database and relaxing it with the learned potential PET-OMat"}, "ground_state": {"method": "r²SCAN+rVV10", "program": "dft", "energy_above_hull_meV_per_atom": 15, "magnetic_order": "none"}, "notes_on_the_results": {"notes": ["Every transition is moved up by 0.35 eV, which makes the least direct gap 2.72 eV, as in HSE06. That is also its band gap.", "The transition across r²SCAN+rVV10's least direct gap, at the zone-boundary point k = (0.5, 0, −0.5), is forbidden or nearly so: its Kane energy 2|p|²/m is under 0.01 eV. The first transition at that point whose mean Kane energy is 1 eV or more lies 0.28 eV higher.", "Some polarisation reaches 1 per μm at 2.80 eV, and at 3.69 eV all of them do, a spread of 0.88 eV. The first polarisation lies along a and the last perpendicular to the ab plane, 90° apart.", "Up to 10 eV, the mean ε₂, smoothed by 0.1 eV, has peaks of 9.5 at 3.1 eV, 3.9 at 5.9 eV and 4.0 at 8.3 eV.", "The mean index rises by 0.3116 from 656 to 486 nm, for an Abbe number of 4.3, which doesn't count, since the crystal absorbs at or near those wavelengths.", "Sunlight (AM1.5G) offers 3.8 mA/cm² above the band gap of 2.72 eV, of which a film 500 nm thick on a mirror, with no reflection at its front, absorbs 2.9. With only the radiative loss of a perfect absorber with that gap, a film's efficiency would be 6.4%.", "Spin–orbit coupling, which is left out, narrows the least direct gap by 0.12 eV, and may move the onsets by as much."]}, "run_times": {"this_property": ["HSE06 single point with band energies (10 atoms, 30 k-points, bands at 4 k-points): 19 s on 16 vCPUs (Intel Xeon).", "r²SCAN+rVV10 single point with independent-particle optics (10 atoms, 48 k-points, 24-point k-mesh for the optics, 114 bands, k·p interpolation between the k-points): 31 s on 4 vCPUs (AMD EPYC).", "r²SCAN+rVV10 single point with independent-particle optics (10 atoms, 48 k-points, 1 k-point for the optics, 21 empty bands): 20 s on 4 vCPUs (AMD EPYC).", "Together these used 8.5 vCPU-minutes."]}}